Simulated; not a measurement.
{"defect": "interstitial H", "place": "3.5 Å into the amorphous Al₂O₃ from interface 2, the lower As-terminated (001) face of GaAs under Al₂O₃", "stack": "Al₂O₃ on As-terminated GaAs(001)", "series": ["interstitial H in a stack of Al₂O₃ on As-terminated GaAs(001), by its depth at interface 2, the lower As-terminated (001) face of GaAs under Al₂O₃"], "model": "The clean cell has 242 atoms and is 11.3 × 11.3 Å in the plane. It repeats 19 Å of GaAs and 12 Å of amorphous Al₂O₃, with no vacuum. The cell is a periodic stack of 19 Å of GaAs(001), at its own r²SCAN lattice in the plane, and 12 Å of amorphous Al₂O₃, of about 3.1 g/cm³. The channel's two faces have 12 As–Al and 4 As–H bonds, and 4 As–As between their own atoms. The film has just enough oxygen to close every shell. The learned potentials NEP89 and PET-MAD melted the film and cooled it over about 110 ps, with restraints that kept the faces' chosen bonds, the layers and a small dipole, and kept it from crystallising. It was chosen from several such quenches for a clean gap and a weak field in the channel, in r²SCAN. r²SCAN made and undid 24 defects in it, to let it settle, and relaxed its atoms and its period. A real interface has many local structures, and this is only one model. Its faces' As was allowed to bond to the film's metal but not to O, which sets a large dipole. Eight As atoms there are threefold. In HSE06 the film's bands, and probably its defects' levels with them, lie 1.0 eV lower against the channel than on a cation-terminated (001) face, and the barrier for electrons is 0.4 eV in place of 1.4. Measured barriers are nearer the latter.", "method": "Plane-wave PAW DFT in our DFT code, with waves that fade out about a cutoff of 510 eV and end at 561, the one k-point (¼, ¼, ¼) and 0.01 eV of Gaussian smearing. The meta-GGA r²SCAN and the screened hybrid HSE06 each relaxed all the atoms, at a fixed lattice. The learned potential PET-MAD, which knows no charge, relaxed 74 starts near this site and proposed 29 forms. Rough neutral single points, and then the relaxed states' orbitals, suggested which charges could be stable with the Fermi level between about -1.6 and 1.7 eV on HSE06's scale below. No charge past ±4 was tried, nor past ±2 in a cell that differs from the clean one only by an O atom or an added H. r²SCAN relaxed the likeliest forms, and some that were built by rule, with the charge +1, 0 or −1. In each charge that it held, it also relaxed any new form among the lowest two that another learned potential found from those forms and 32 or more distortions. That search had two rounds, whose starts and forms are counted together, repeats included. The second had more and other distortions, and handed up to twice as many forms to r²SCAN. HSE06 relaxed the lowest of them and further starts, with the charge +1 or −1. Each charge's lowest state was then solved again, in every functional, with a free spin and a search for lower electronic states. A charge counts only if it stays at the defect. Its periodic images are removed by this study's own solution of Komsa and Pasquarello's model, with a Gaussian charge and a fitted dipole between layers of calculated permittivity, lined up at the far atoms. As a check, HSE06 relaxed each state again in a cell of twice the area, without that search. A layer's band edges are calculated apart, in the same functional on a k-mesh, and lined up by the potential at its inner atoms. They are the bulk material's, and lack a thin layer's confinement, though a monolayer's are those of the lone sheet. A crystal's have r²SCAN's shift from spin–orbit coupling, which nothing else has, and a glass's lie in the tails of its bands. No energy has vibrations or temperature.", "known_errors": "Against 10 measured levels of dangling bonds at Si and SiC under SiO₂, HSE06 was 0.58 eV off on average (28% of the gap). That failed our check, as it did no better between like cases than predicting no change. On Si its +1/0 levels were on average 0.31 eV too low (28%), and its 0/−1 levels 0.13 eV too high (12%). On SiC those of a C adatom over a second-layer C, which may not be the measured centre, were 2.01 eV too high (62%). Against 46 measured levels of main-group defects in bulk crystals, placed in the middle of such stacks' channels, HSE06 gave a value for 43, and was 0.13 eV off on average (7% of the gap). That missed our marks, but beat predicting no change between like cases. Against 24 measured levels of transition metals placed likewise, HSE06 was 0.18 eV off on average (13% of the gap). That passed our check. Against 9 measured levels in insulators, which are less surely assigned, HSE06 gave a value for 7, and was 0.54 eV off on average (8% of the insulator's calculated gap), mostly too low. That missed our marks, but beat predicting no change between like cases. Against 36 measured valence offsets at insulators, HSE06 was 0.73 eV off on average (36% of their size), mostly too low. That missed our marks, but beat predicting no change between like cases. HSE06's isotropic hyperfine couplings were a median of 22% from 9 measured ones. That missed our marks, but beat predicting no change between like cases. This stack's HSE06 barrier for holes from GaAs into amorphous Al₂O₃, as a mean over its interfaces, is 1.01 eV (36%) over the median of 3 laboratories' measurements, which span 0.7 eV. This stack's HSE06 barrier for electrons from the valence edge of GaAs into amorphous Al₂O₃, as a mean over its interfaces, is 1.87 eV (54%) under the median of 2 laboratories' measurements. A 4×4 k-mesh moved r²SCAN's formation energies of seven defects by up to 0.03 eV (about 1%) in a stack on Si that is 12 Å wide, and a Si vacancy's by 0.18 eV (about 5%) in one of 11 Å. The search for forms had one round unless the method says two, and it can miss a lower one, above all in a glass. After one round, a harder search put some charge over 0.1 eV lower in r²SCAN in 18 of 70 random defects, by 0.55 eV on average (19% of those formation energies) and up to 1.3. After two, a third round did so in 8 of 50 others, by 0.47 eV on average (23% of those formation energies) and up to 1.0. A state with fewer than two unpaired electrons had our DFT code's light search for lower electronic states, and its standard one lowered none of 180 such states. In 139 defects, VASP's r²SCAN levels on the same structures differed by 0.02 eV on average (0.8% of the first layer's HSE06 gap).", "notes": ["The defect may have further levels in its own layer's wider gap, since a charge whose orbital lies in the bands of GaAs can't be kept on it here.", "In charge −1 it lies 5.0 Å into the amorphous Al₂O₃ from interface 2, the lower As-terminated (001) face of GaAs under Al₂O₃."], "conventions": "Edges, levels and orbitals count from each functional's own valence edge of GaAs, where that layer comes nearest to the defect. A formation energy has the Fermi level there, and exchanges atoms with H₂ molecules. Atoms keep their numbers in the clean stack. The near atoms' places count from the defect's centre, with z across the layers. Each is at its periodic image nearest that, so a bond may cross the cell's edge. An IAO charge is an atom's charge in our DFT code's intrinsic atomic orbitals. A distortion includes any shift of whole layers against each other, which so small a cell can exaggerate.", "band_edges_eV": {"HSE06": {"GaAs": {"valence": 0.0, "conduction": 1.25}, "amorphous Al₂O₃": {"valence": -3.69, "conduction": 1.74}}, "HISS": {"GaAs": {"valence": 0.0, "conduction": 1.62}, "amorphous Al₂O₃": {"valence": -4.27, "conduction": 2.24}}, "TASK": {"GaAs": {"valence": 0.0, "conduction": 1.56}, "amorphous Al₂O₃": {"valence": -3.41, "conduction": 2.71}}, "r²SCAN": {"GaAs": {"valence": 0.0, "conduction": 0.85}, "amorphous Al₂O₃": {"valence": -3.1, "conduction": 1.27}}, "G₀W₀ from HSE06, in the bulk crystal, on HSE06's scale, with no like correction to the defect's levels": {"known_error": "G₀W₀'s edges aren't shown to be better than the hybrids'. It has no vertex terms or vibrations, its gap of Si is 1.41 eV, or 26% over the 1.12 measured at room temperature, and a start from r²SCAN made seven crystals' gaps 6 to 15% narrower.", "GaAs": {"valence": -0.58, "conduction": 0.91}}}, "lowest held charges as the Fermi level rises through the gap of GaAs": {"HSE06": ["+1", "−1"], "HISS": ["+1", "−1"], "TASK": ["−1"], "r²SCAN": ["−1"]}, "charge_transition_levels": [{"charges": "+1/−1", "eV": {"HSE06": 0.25, "HISS": 0.32, "TASK": -0.19, "r²SCAN": -0.07}, "against GaAs": {"in the gap": ["HSE06", "HISS"], "under the valence edge": ["TASK", "r²SCAN"]}, "in_HSE06": {"both_charges_can_be_the_lowest": true, "mass_weighted_distortion_angstrom_root_u": 9.6, "note": "The two charges differ in their bonds, so the distortion and any relaxation energy include that rebonding, which may have a barrier.", "from the edges of GaAs, eV": {"over_valence": 0.25, "under_conduction": 1.0}, "from the edges of amorphous Al₂O₃, eV": {"over_valence": 3.94, "under_conduction": 1.5}, "eV in a cell of twice the area": 0.26}}], "charge_states": [{"charge": "+1", "formation_energy_eV": {"HSE06": 0.75, "HISS": 0.67, "r²SCAN": 1.05}, "in_HSE06": {"net_spin_moment_mu_B": 0, "atoms": [{"atom": "H243", "bonds_angstrom": {"O236": 0.964}, "iao_charge": 0.41}], "new_bonds_angstrom": {"O236–H243": 0.96}, "largest_move_of_a_host_atom_angstrom": {"within 5 Å": 0.22, "beyond": 0.12}, "included_correction_for_periodic_images_eV": 0.08, "near_atoms_angstrom": {"H243": [0.0, 0.0, 0.0], "O236": [-0.6, -0.48, -0.59], "Al217": [-2.14, 0.47, -0.87], "Al163": [-0.06, -2.32, -0.5], "O143": [0.83, -0.74, 2.13], "O157": [1.71, -1.78, -0.28], "O147": [-1.62, 2.05, -0.24], "O222": [1.45, 0.28, -2.21], "O125": [-1.89, 0.25, 1.86], "Al154": [-0.92, -1.17, 2.43], "Al191": [-0.16, -0.55, -2.8], "O148": [-1.0, -2.46, 1.15], "O227": [0.03, 2.15, 2.06], "Al185": [1.31, 0.96, 2.55], "O233": [2.59, 1.1, 1.25], "Al113": [2.7, -0.75, -1.4], "Al221": [-1.86, 2.07, 1.56]}}, "change of HSE06's formation energy in a cell of twice the area, eV": -0.02, "higher_forms_without_the_electronic_search": {"r²SCAN": [{"eV_higher": 0.46, "net_spin_moment_mu_B": 0, "new_bonds_angstrom": {"O236–H243": 1.03}, "broken_bonds_angstrom": {"O148–Al163": 2.81, "O172–Al190": 2.89, "Al191–O236": 2.94}}, {"eV_higher": 0.64, "net_spin_moment_mu_B": 0, "new_bonds_angstrom": {"O143–H243": 1.0, "Al154–O196": 2.08}, "broken_bonds_angstrom": {"Al180–O194": 3.08, "Al180–O202": 2.76, "O215–Al223": 2.69}}, {"eV_higher": 0.94, "net_spin_moment_mu_B": 0, "new_bonds_angstrom": {"O148–H243": 0.97}, "broken_bonds_angstrom": {"O148–Al214": 2.8, "Al180–O194": 2.72, "O215–Al223": 2.62}}]}}, {"charge": "−1", "formation_energy_eV": {"HSE06": 1.24, "HISS": 1.32, "r²SCAN": 0.9}, "in_HSE06": {"net_spin_moment_mu_B": 0, "atoms": [{"atom": "H243", "bonds_angstrom": {"Al163": 1.675}, "iao_charge": -0.28}, {"atom": "O157", "bonds_angstrom": {"Al113": 1.684, "Al153": 1.723}, "bond_angles_degrees": [140.5], "iao_charge": -0.95, "iao_charge_in_the_clean_stack": -0.89}, {"atom": "Al163", "bonds_angstrom": {"H243": 1.675, "O236": 1.811, "O199": 1.812, "O138": 1.901, "O148": 1.934}, "iao_charge": 1.16, "iao_charge_in_the_clean_stack": 1.33}, {"atom": "Al180", "bonds_angstrom": {"O196": 1.898, "O225": 1.905, "O215": 1.942, "O202": 2.068, "As6": 2.494}, "iao_charge": 1.12, "iao_charge_in_the_clean_stack": 1.12}, {"atom": "O194", "bonds_angstrom": {"Al223": 1.687, "Al216": 1.687}, "bond_angles_degrees": [139.2], "iao_charge": -0.94, "iao_charge_in_the_clean_stack": -0.91}, {"atom": "O215", "bonds_angstrom": {"Al117": 1.739, "Al184": 1.833, "Al180": 1.942}, "bond_angles_degrees": [96.7, 99.1, 157.9], "iao_charge": -0.9, "iao_charge_in_the_clean_stack": -0.88}, {"atom": "Al223", "bonds_angstrom": {"O194": 1.687, "O181": 1.769, "O142": 1.828, "O146": 1.855}, "bond_angles_degrees": [98.8, 99.5, 104.1, 110.2, 115.0, 129.9], "iao_charge": 1.34, "iao_charge_in_the_clean_stack": 1.34}], "new_bonds_angstrom": {"Al163–H243": 1.68}, "broken_bonds_angstrom": {"O157–Al163": 3.2, "Al180–O194": 2.68, "O215–Al223": 2.65}, "largest_move_of_a_host_atom_angstrom": {"within 5 Å": 0.93, "beyond": 0.25}, "localised_orbitals": [{"eV": -2.76, "spin": "both", "filling": 1.0, "share_on_the_near_atoms": 0.44, "largest_shares": {"H243": 0.23, "O177": 0.06, "O236": 0.05}}], "included_correction_for_periodic_images_eV": 0.07, "near_atoms_angstrom": {"O236": [-0.63, -0.6, -0.67], "Al217": [-2.07, 0.37, -0.82], "O143": [0.8, -0.83, 2.03], "Al191": [-0.09, -0.57, -2.52], "O147": [-1.65, 2.01, -0.24], "Al163": [-0.97, -2.38, -0.74], "O125": [-1.96, 0.24, 1.86], "O222": [1.57, 0.3, -2.22], "Al154": [-0.95, -1.18, 2.3], "O157": [2.14, -1.74, -0.39], "Al185": [1.27, 0.85, 2.44], "O227": [0.01, 2.12, 2.06], "O148": [-1.32, -2.53, 1.15], "O233": [2.65, 1.04, 1.26], "Al153": [2.0, -2.08, 1.29], "Al221": [-1.89, 2.05, 1.55], "O199": [0.07, -2.35, -2.22], "Al113": [2.89, -0.66, -1.44], "H243": [-2.45, -2.19, -1.51], "O181": [-3.7, 0.01, -0.22], "Al184": [-3.83, 0.07, 1.7], "Al117": [4.05, -0.09, 1.14], "O138": [-0.56, -4.2, -0.4], "O202": [3.67, -1.69, 1.75], "O146": [4.38, 0.06, -0.61], "O196": [-3.81, -1.77, 2.02], "Al223": [-5.23, -0.56, -0.89], "O142": [-4.92, -0.23, -2.66], "O215": [-5.64, -0.19, 1.7], "O194": [-5.46, -2.19, -0.5], "Al216": [-4.84, -3.7, -0.92], "Al180": [5.66, -2.07, 2.18], "O225": [-5.1, -3.8, 1.62], "As6": [4.63, -2.56, 4.39]}}, "change of HSE06's formation energy in a cell of twice the area, eV": 0.01, "higher_forms_without_the_electronic_search": {"r²SCAN": [{"eV_higher": 0.39, "net_spin_moment_mu_B": 0, "new_bonds_angstrom": {"Al173–H243": 1.89, "Al178–O181": 1.96, "Al223–H243": 1.68}, "broken_bonds_angstrom": {"O181–Al184": 3.5, "O215–Al223": 2.77}}, {"eV_higher": 0.56, "net_spin_moment_mu_B": 0, "new_bonds_angstrom": {"Al163–H243": 1.79, "Al214–H243": 1.87, "Al216–O225": 2.03}, "broken_bonds_angstrom": {"O172–Al190": 2.66, "Al214–O225": 2.88}}, {"eV_higher": 0.74, "net_spin_moment_mu_B": 0, "new_bonds_angstrom": {"Al169–O200": 2.07, "Al209–H243": 1.66, "Al231–H243": 1.58}, "broken_bonds_angstrom": {"O130–Al209": 2.85, "O138–Al231": 2.46, "O148–Al214": 2.73, "O172–Al190": 2.87}}, {"eV_higher": 0.87, "net_spin_moment_mu_B": 0, "new_bonds_angstrom": {"Al153–H243": 1.66, "Al163–H243": 1.54}, "broken_bonds_angstrom": {"O148–Al163": 2.94, "O172–Al190": 2.87}}, {"eV_higher": 1.12, "net_spin_moment_mu_B": 0, "new_bonds_angstrom": {"Al113–O199": 1.89, "Al124–O232": 1.9, "Al163–H243": 1.79, "Al217–H243": 1.77}, "broken_bonds_angstrom": {"O132–Al174": 2.77, "Al163–O199": 2.7, "Al180–O215": 2.38, "Al191–O232": 3.06}}, {"eV_higher": 1.24, "net_spin_moment_mu_B": 0, "new_bonds_angstrom": {"Al178–O181": 1.9, "Al184–H243": 1.7, "Al217–H243": 1.66}, "broken_bonds_angstrom": {"O132–Al174": 2.54, "O181–Al184": 3.48, "O215–Al223": 2.79}}]}}], "charges_tried_and_not_held": {"r²SCAN": {"0": "the charge or a change of bonds went elsewhere in the stack"}}, "agreement_of_the_functionals": {"formation_energies_of_one_sign": "2 of 2"}, "run_times": ["r²SCAN relaxation in our DFT code, 24 runs (242 to 243 atoms): 135 to 1,045 s each on 16 vCPUs (AMD EPYC, AMD EPYC 9755, Intel Xeon, Intel Xeon 6975P-C).", "search of the defect's forms with the learned potential PET-MAD, 2 runs (243 atoms): 264 to 525 s each on 16 vCPUs (AMD EPYC, Intel Xeon).", "r²SCAN single point with a search for lower states in our DFT code, 3 runs (242 to 243 atoms): 100 to 161 s each on 32 vCPUs (AMD EPYC).", "r²SCAN rough single points on the proposed forms in our DFT code, 8 runs (243 atoms): 79 to 390 s each on 16 vCPUs (AMD EPYC, Intel Xeon).", "relaxations with a learned potential, and not DFT, 4 runs (243 atoms): 10 to 19 s each on one shared H100.", "HSE06 relaxation in our DFT code, 2 runs (242 to 484 atoms): 32 to 51 s each on one H200.", "HSE06 single point with a search for lower states in our DFT code (242 atoms): 48 s on one H200.", "HSE06 relaxation in our DFT code, 3 runs (243 atoms): 282 to 392 s each on 32 vCPUs (AMD EPYC, Intel Xeon).", "HSE06 single point with a search for lower states in our DFT code, 2 runs (243 atoms): 1,337 to 2,404 s each on 32 vCPUs (Intel Xeon).", "HISS single point with a search for lower states in our DFT code, 2 runs (243 atoms): 799 to 995 s each on 32 vCPUs (AMD EPYC).", "HISS single point with a search for lower states in our DFT code (242 atoms): 74 s on one H200.", "TASK single point with a search for lower states in our DFT code, 3 runs (242 to 243 atoms): 99 to 140 s each on 32 vCPUs (AMD EPYC).", "HSE06 relaxation in our DFT code, 2 runs (485 atoms): 53 to 59 s each on one H100."]}